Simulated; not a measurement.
{"formula": "YMg2In", "space_group": "P4/mmm", "property": "plasma frequency and Fermi velocity", "method": {"name": "r²SCAN", "program": "The DFT code and BoltzTraP2 26.3.1", "known_error": "In our tests on 28 metals, its plasma frequencies missed the measured ones by 13% in the median and were mostly too high, most of all in the magnets Fe and FeSn, at 1.7 and 2.6 times the measured."}, "notes": ["BoltzTraP2 interpolated the bands from 495 irreducible k-points. The sums over the Fermi surface are at 300 K, without spin–orbit coupling. The plasma frequency is Drude's, unscreened. All electrons are taken to have one mean free path λ, which isn't calculated. Correlations that make electrons heavier are left out."], "values": {"plasma_frequency_eV": 4.89, "rms_fermi_velocity_1e5_m_per_s": 6.7, "resistivity_times_mean_free_path_1e-16_ohm_m2": 14.7, "lowest_plasma_frequency_eV": 4.47, "highest_plasma_frequency_eV": 5.08, "resistivity_times_mean_free_path_along_best_axis_1e-16_ohm_m2": 13.5, "resistivity_times_mean_free_path_along_worst_axis_1e-16_ohm_m2": 17.7}, "structure": {"cell": {"a": 4.516, "c": 4.773}, "sites": [["Y", "1a", 0, 0, 0], ["Mg", "2e", 0, 0.5, 0.5], ["In", "1c", 0.5, 0.5, 0]], "relaxed_in": "r²SCAN", "starting_structure": "a calculated one from the Alexandria database"}, "ground_state": {"method": "r²SCAN", "program": "dft", "energy_above_hull_meV_per_atom": 44, "magnetic_order": "none"}, "notes_on_the_results": {"notes": ["The plasma frequency is 5.08 eV in the ab plane and 4.47 along c, with a root mean square of 4.89. On their own k-mesh, these sums have 0.49 states per eV and atom at the Fermi level.", "The resistivity times λ is 13.5 × 10⁻¹⁶ Ω m² in the ab plane and 17.7 along c, with a harmonic mean of 14.7.", "The remaining notes are on the crystal's structure and ground state.", "The crystal's relaxation began in space group Pmmm with 4 atoms in the primitive cell, and ended within 0.03 Å of the higher symmetry of space group P4/mmm."]}, "run_times": {"this_property": ["r²SCAN single point with band energies, 5 runs (4 atoms, 432 k-points): from 9 s (bands at 84 k-points) to 17 s (bands at 320 k-points) on 4 vCPUs (AMD EPYC), summing to 64 s.", "BoltzTraP2, band interpolation and Boltzmann transport, 3 runs (4 atoms, 5 bands): from 9 s (495 irreducible k-points) to 14 s (210 irreducible k-points) on 4 vCPUs (AMD EPYC), summing to 34 s.", "Together these used 6.5 vCPU-minutes."]}}